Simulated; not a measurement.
{"formula": "PtS", "space_group": "P4_2/mmc", "property": "relaxed structure and ground state", "method": {"name": "B3LYP", "program": "dft", "in_general": "The crystal is relaxed with density functional theory in a plane-wave PAW code, using B3LYP, a hybrid functional that was fitted to molecules, with a fifth of exact exchange, with spin. DFT starts from a learned potential's guess (PET-MAD or PET-OMat) where that lies near the starting structure, and from the starting structure too where the guess goes far. A few collinear magnetic orders are tried wherever a moment survives, and the relaxation keeps the starting symmetry unless such an order lowers it. All this is at 0 K, for perfectly ordered crystals, without zero-point energy, spin–orbit coupling, a Hubbard U or long-range dispersion forces. Here r²SCAN relaxes each crystal first and searches its magnetic orders. B3LYP then relaxes it again on a coarser k-mesh, and its energy is corrected to the usual mesh by the change that r²SCAN shows between the two. In HSE06, where we tested it, that leaves an error of about 2 meV per atom in an insulator, and up to 20 in a metal. Where both functionals give a crystal no moments and a gap of over 0.15 eV, and r²SCAN shows that the coarser mesh displaces its structure, that is corrected in the same way."}, "structure": {"cell": {"a": 3.572, "c": 6.143}, "sites": [["Pt", "2c", 0, 0.5, 0], ["S", "2e", 0, 0, 0.25]], "relaxed_in": "B3LYP", "starting_structure": "a measured one from the Crystallography Open Database", "before_relaxation": {"space_group": "P4_2/mmc", "cell": {"a": 3.47, "c": 6.1}, "sites": [["Pt", "2c", 0, 0.5, 0], ["S", "2e", 0, 0, 0.25]]}}, "values": {"volume_Å3_per_atom": 19.59, "density_g_per_cm3": 9.62, "formation_energy_eV_per_atom": -0.643, "band_gap_eV": 1.91, "least_direct_gap_eV": 1.91, "magnetic_order": "none"}, "measured": ["Measured at an unlisted temperature: a = 3.470 Å and c = 6.100 Å (Bannister, Mineralogical Magazine and Journal of the Mineralogical Society, 1932; COD 1011334). Cells that old were often given in kX units, and so may be 0.2% too short. The relaxed volume is 6.7% larger."], "notes_on_the_results": {"notes": ["Relaxed PtS: space group P4_2/mmc, 4 atoms in the primitive cell, 19.59 Å³ per atom, 9.62 g/cm³", "Neighbours: Pt has 4 S at 2.36 Å [PtS₄ square, angles 81 to 99°]. S has 4 Pt at 2.36 Å. The shortest Pt–Pt distance is 3.57 Å.", "Formation energy: −0.643 eV per atom, from fcc Pt (space group Fm-3m, ferromagnetic in the lowest state that our search found in B3LYP, unlike the real metal) and orthorhombic S₈ (space group Fddd).", "Magnetism: no moments. No lower state with moments came from a search in r²SCAN, or from a start with high spins in B3LYP.", "r²SCAN had relaxed the crystal to 18.67 Å³ per atom.", "Band gap (B3LYP): 1.91 eV, direct, at M. On this structure r²SCAN's gap is 0.64 eV, and direct."]}, "run_times": {"this_calculation": ["r²SCAN single point, 5 runs (4 atoms): from 1 s (128 k-points) to 7 s (128 k-points, spin-polarised) on 4 vCPUs, summing to 20 s.", "r²SCAN relaxation (4 atoms, 294 k-points, 4 steps): 9 s on 4 vCPUs (Intel Xeon).", "B3LYP single point, 5 runs (4 atoms): from 7 s (128 k-points) to 58 s (128 k-points, spin-polarised) on 16 vCPUs (AMD EPYC), summing to 1.7 min.", "PBEsol+U single point (4 atoms, 75 k-points, spin-polarised): 5 s on 4 vCPUs (AMD EPYC).", "B3LYP relaxation (4 atoms, 128 k-points, 5 steps): 42 s on 16 vCPUs (AMD EPYC).", "r²SCAN single point with band energies, 2 runs (4 atoms, 294 k-points): 4 s (bands at 160 k-points) and 5 s (bands at 3 k-points) on 4 vCPUs (AMD EPYC).", "B3LYP single point with band energies (4 atoms, 216 k-points, bands at 3 k-points): 13 s on 16 vCPUs (AMD EPYC).", "Together these used 45 vCPU-minutes."]}}